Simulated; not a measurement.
{"material": "amorphous Al₀.₆Si₀.₄O₁.₇ on monolayer MoS₂", "family": "amorphous insulators on monolayer channels", "design": {"channel": "MoS2", "host": "Al", "guest": "Si", "share": 0.4, "nitrogen": 0}, "what": "one periodic stack of amorphous Al₀.₆Si₀.₄O₁.₇ and monolayer MoS₂, with two interfaces", "formula": "Al30Mo12H8O89S24Si20", "method": "A stack is periodic, with one perfect trigonal prismatic sheet of 12 formula units between the two faces of a film of the insulator. The film was melted and quenched alone by the learned potential PET-MAD, with every mass set to 25 u, and four hydrogens on each face, which extra anions balance (two H₂O in an oxide). Restraints kept it within 21 Å, the anions apart, and each hydrogen on an anion near its face. That potential, with D3's dispersion, laid the sheet on the film and set the stack's height. Then r²SCAN+rVV10 relaxed its atoms for up to about eight steps at Γ, and r²SCAN at one other k-point lined up the sheet and the film's middle by the potentials at their atoms. The insulator's edges are medians over 6 cells of the glass alone, which PET-MAD quenched and r²SCAN relaxed. They are from PBE0 with 1/ε∞ of exact exchange, in one snapshot of PET-MAD's zero-point and 300 K vibrations. The sheet is cut from the 2H crystal, as r²SCAN+rVV10 relaxes that. Its edges are the free sheet's in HSE06, each moved as spin–orbit coupling moves r²SCAN's. The code is our DFT code, but for the crystal, the spin–orbit shifts and the glass's ε∞, which are VASP's.", "check_against_measurements": {"summary": "This method failed its check, against 20 barriers for holes by photoemission on MoS₂ and WS₂ of one or more layers. A change of insulator was 1.31 eV off (root mean square), where 0.5 was allowed and predicting no change gives 1.28. The values were 1.0 eV off, and the worst, one each of TiO₂ and ZnO, 2.5 eV. Three changes of channel on silica were 0.95 eV off, against 0.57. Six conduction edges by internal photoemission were from 0.4 eV too low to 1.4 eV too high. These figures are from before hydrogen was tethered to the anions in the melt. The channel's gap, which the barrier for electrons subtracts, is unchecked, as are the density, the permittivity and the bonds.", "properties": {}}, "caveats": ["The barriers rest on the dipoles of the film's faces, which the potential and the assumed amount of hydrogen set, and the standard errors leave that out. The potential feels no long-range field, and nothing keeps a film unpolarised. So a stack's barriers are for the film's middle, between faces whose own can differ by 2 eV. An insulator that is grown on a sheet may meet it quite differently, and its screening of the sheet's gap isn't included.", "A stack has a gap if r²SCAN gives it over 0.3 eV at its one k-point. The others are averaged in, and the mean is unsound if they are the majority.", "By our own rule, a cell is partly crystallised if its cations' strongest Bragg peak is over half a perfect crystal's. Glassy ones have 0.15 to 0.4 of it, and some lie between.", "The hybrid's gaps of these glasses can miss those of real films by about 2 eV either way. Silica's is 9.9 eV against a measured 8.9 (Afanas'ev and Stesmans, 2000).", "The quick quench leaves defects in some films, such as molecules of water, or silicon with under four anions."], "against_photoemission": "This very pair wasn't compared. In the check's Al₂O₃ on monolayer MoS₂, the insulator's conduction edge over the channel's valence edge is 0.31 eV above one group's measured value, and the barrier for holes is 0.61 eV below one group's measured value. In the check's Al₂O₃ on multilayer MoS₂, the barrier for holes is within 0.1 eV of the median of 2 series of measurements (whose values span 0.0 eV). In the check's Al₀.₇₁Hf₀.₂₉O₁.₆₅ on multilayer MoS₂, the barrier for holes is 0.25 eV below one group's measured value. This design may miss by another amount.", "this_stack": {"electron_barrier_ev": 2.942, "hole_barrier_ev": 3.109, "r2scan_gap_at_one_k_point_ev": 2.122}, "mean_of_all_stacks": {"electron_barrier_ev": 2.426, "hole_barrier_ev": 3.625, "percent_with_a_gap": 100.0}, "partly_crystallised": false, "strongest_bragg_peak_of_the_cations": 0.266, "closest_pair_across_without_hydrogen": {"atoms": "S–O", "angstrom": 2.84}, "hydrogens_on_no_anion": 0, "oxygens_with_two_or_more_hydrogens": 0, "silicons_with_under_four_anions": 0, "quench_ps": 14.4, "structure_from_learned_potential": {"lattice_angstrom": [[11.0, 0.0, 0.0], [-5.5, 9.526, 0.0], [0.0, 0.0, 27.149]], "sites_fractional": [["Mo", 0.1464, 0.6779, 0.0546], ["S", 0.8133, 0.3453, 0.9968], ["S", 0.8137, 0.3442, 0.1111], ["Mo", 0.3136, 0.0124, 0.0539], ["S", 0.9801, 0.6784, 0.9975], ["S", 0.9803, 0.6787, 0.112], ["Mo", 0.1448, 0.1769, 0.0535], ["S", 0.8139, 0.8444, 0.9974], ["S", 0.815, 0.8466, 0.112], ["Mo", 0.3131, 0.513, 0.0544], ["S", 0.979, 0.1774, 0.9962], ["S", 0.9803, 0.1791, 0.1111], ["Mo", 0.4807, 0.8466, 0.0555], ["S", 0.147, 0.5121, 0.9969], ["S", 0.1452, 0.5099, 0.1115], ["Mo", 0.4814, 0.3448, 0.0539], ["S", 0.1462, 0.0104, 0.9966], ["S", 0.1478, 0.0133, 0.1114], ["Mo", 0.648, 0.6786, 0.055], ["S", 0.3143, 0.3465, 0.9969], ["S", 0.3116, 0.3445, 0.11], ["Mo", 0.8143, 0.0121, 0.0543], ["S", 0.481, 0.6818, 0.999], ["S", 0.4799, 0.6784, 0.1125], ["Mo", 0.647, 0.1782, 0.0539], ["S", 0.3142, 0.8449, 0.9974], ["S", 0.3129, 0.8468, 0.1119], ["Mo", 0.8137, 0.5114, 0.0546], ["S", 0.4805, 0.1784, 0.9964], ["S", 0.4807, 0.1777, 0.1108], ["Mo", 0.9808, 0.8455, 0.0546], ["S", 0.6488, 0.5128, 0.9975], ["S", 0.6467, 0.5106, 0.112], ["Mo", 0.9796, 0.3439, 0.0537], ["S", 0.6469, 0.0109, 0.9974], ["S", 0.6488, 0.0142, 0.1119], ["O", 0.7991, 0.2218, 0.4522], ["Si", 0.4327, 0.3248, 0.6792], ["O", 0.1739, 0.5042, 0.6601], ["O", 0.8309, 0.3398, 0.5393], ["Al", 0.6953, 0.0541, 0.6016], ["O", 0.7931, 0.9845, 0.3973], ["Si", 0.6224, 0.603, 0.8623], ["O", 0.2818, 0.2636, 0.7107], ["O", 0.1552, 0.4545, 0.2802], ["O", 0.2324, 0.9279, 0.5962], ["O", 0.1109, 0.3722, 0.7538], ["O", 0.2776, 0.6974, 0.4187], ["O", 0.8787, 0.8455, 0.7817], ["Si", 0.384, 0.2625, 0.2608], ["Si", 0.6293, 0.8735, 0.4028], ["Al", 0.0359, 0.3675, 0.8209], ["O", 0.2208, 0.2164, 0.5342], ["Si", 0.2161, 0.3015, 0.7569], ["Al", 0.1689, 0.7123, 0.8144], ["O", 0.3637, 0.8669, 0.507], ["O", 0.441, 0.3058, 0.2047], ["O", 0.5675, 0.812, 0.3484], ["Si", 0.1152, 0.8949, 0.6367], ["O", 0.7881, 0.6933, 0.8759], ["O", 0.0641, 0.2025, 0.2207], ["O", 0.7779, 0.5018, 0.6035], ["O", 0.4287, 0.164, 0.7982], ["O", 0.7366, 0.59, 0.2353], ["O", 0.5469, 0.2865, 0.284], ["Al", 0.4387, 0.5455, 0.3156], ["Al", 0.9251, 0.8236, 0.843], ["Al", 0.2517, 0.335, 0.4049], ["Al", 0.2146, 0.2018, 0.5968], ["Al", 0.9664, 0.0737, 0.3713], ["Al", 0.0582, 0.4707, 0.7082], ["O", 0.5389, 0.9822, 0.2841], ["O", 0.1738, 0.8958, 0.6924], ["O", 0.3545, 0.5034, 0.3739], ["O", 0.0643, 0.2425, 0.403], ["Al", 0.8559, 0.3543, 0.3343], ["O", 0.5486, 0.9638, 0.4197], ["Al", 0.0707, 0.079, 0.2591], ["O", 0.2372, 0.4746, 0.5607], ["O", 0.5882, 0.04, 0.8207], ["O", 0.1077, 0.1456, 0.7882], ["O", 0.6595, 0.8233, 0.2599], ["Si", 0.5471, 0.8421, 0.2913], ["O", 0.3751, 0.2679, 0.6254], ["Al", 0.694, 0.2587, 0.689], ["O", 0.7771, 0.9982, 0.7809], ["O", 0.0786, 0.0208, 0.6264], ["O", 0.2768, 0.196, 0.8697], ["O", 0.9162, 0.761, 0.3057], ["Si", 0.9747, 0.0898, 0.6449], ["O", 0.0483, 0.9786, 0.3745], ["O", 0.8542, 0.5674, 0.4869], ["O", 0.5947, 0.6879, 0.8192], ["Al", 0.7766, 0.7568, 0.2696], ["O", 0.5743, 0.4413, 0.8494], ["Al", 0.0879, 0.5951, 0.4134], ["O", 0.0013, 0.1356, 0.3096], ["Si", 0.9745, 0.6666, 0.3262], ["O", 0.0111, 0.9924, 0.8667], ["O", 0.5052, 0.1745, 0.4377], ["O", 0.0736, 0.7148, 0.5286], ["Al", 0.4174, 0.9961, 0.8141], ["Si", 0.1202, 0.1534, 0.8537], ["Al", 0.987, 0.3269, 0.4365], ["O", 0.9854, 0.4299, 0.3814], ["Al", 0.9623, 0.5173, 0.5204], ["O", 0.8174, 0.0164, 0.6268], ["O", 0.8717, 0.2919, 0.2795], ["O", 0.2784, 0.7093, 0.597], ["O", 0.8515, 0.7441, 0.5539], ["Al", 0.3675, 0.8769, 0.4457], ["O", 0.9751, 0.7441, 0.6352], ["O", 0.2271, 0.678, 0.217], ["O", 0.5228, 0.9336, 0.612], ["O", 0.0232, 0.5027, 0.5856], ["O", 0.3386, 0.3837, 0.7954], ["Si", 0.4179, 0.7887, 0.6356], ["O", 0.8583, 0.2613, 0.8066], ["O", 0.2608, 0.9526, 0.4244], ["O", 0.9247, 0.9102, 0.2356], ["O", 0.0778, 0.2714, 0.8623], ["O", 0.6336, 0.76, 0.7169], ["Al", 0.9433, 0.0202, 0.761], ["O", 0.245, 0.112, 0.2653], ["O", 0.6925, 0.2162, 0.3573], ["Al", 0.0195, 0.2794, 0.2678], ["O", 0.8298, 0.5027, 0.3218], ["O", 0.0236, 0.7331, 0.8344], ["O", 0.0507, 0.4963, 0.4679], ["Al", 0.4152, 0.3065, 0.8307], ["O", 0.7155, 0.215, 0.6266], ["Si", 0.3704, 0.1172, 0.4018], ["O", 0.6221, 0.5965, 0.311], ["O", 0.9836, 0.8482, 0.4685], ["O", 0.1114, 0.6641, 0.3028], ["O", 0.1179, 0.6426, 0.7374], ["Si", 0.7265, 0.1187, 0.7862], ["O", 0.7339, 0.0687, 0.5381], ["Si", 0.5833, 0.6552, 0.6711], ["Si", 0.8355, 0.2111, 0.5127], ["O", 0.3083, 0.8556, 0.8572], ["Al", 0.377, 0.6064, 0.4286], ["Al", 0.1879, 0.3448, 0.5166], ["O", 0.3874, 0.6814, 0.2876], ["O", 0.4708, 0.6779, 0.6395], ["Al", 0.6709, 0.4759, 0.2885], ["Al", 0.073, 0.8788, 0.4146], ["O", 0.6788, 0.1413, 0.7331], ["Si", 0.212, 0.6158, 0.272], ["O", 0.9798, 0.0834, 0.7035], ["O", 0.312, 0.2223, 0.4008], ["Al", 0.694, 0.8035, 0.7752], ["Al", 0.5492, 0.1307, 0.3126], ["O", 0.2759, 0.4388, 0.4598], ["Si", 0.8236, 0.6639, 0.607], ["O", 0.8841, 0.4001, 0.6828], ["O", 0.5429, 0.2769, 0.6998], ["Al", 0.2463, 0.8206, 0.5533], ["O", 0.0006, 0.2591, 0.499], ["Al", 0.847, 0.3913, 0.6106], ["O", 0.0275, 0.7047, 0.3855], ["Si", 0.9322, 0.7255, 0.5076], ["O", 0.3577, 0.8071, 0.6878], ["O", 0.3698, 0.383, 0.2882], ["O", 0.111, 0.5441, 0.8328], ["Si", 0.2308, 0.8016, 0.7179], ["O", 0.5513, 0.7358, 0.4374], ["Al", 0.6415, 0.1535, 0.4188], ["O", 0.2864, 0.8666, 0.7733], ["O", 0.5093, 0.493, 0.6869], ["Si", 0.1776, 0.5308, 0.6024], ["O", 0.0804, 0.2377, 0.6193], ["O", 0.4042, 0.0776, 0.3487], ["O", 0.7144, 0.6922, 0.6358], ["O", 0.5313, 0.5996, 0.9109], ["H", 0.7696, 0.5789, 0.2037], ["H", 0.8887, 0.9441, 0.2096], ["H", 0.1749, 0.7239, 0.2088], ["H", 0.3739, 0.3063, 0.1818], ["H", 0.3265, 0.8444, 0.891], ["H", 0.4322, 0.5345, 0.9089], ["H", 0.9586, 0.6407, 0.8474], ["H", 0.4747, 0.1962, 0.7657]]}, "structure_after_r2scan": {"lattice_angstrom": [[11.0, 0.0, 0.0], [-5.5, 9.526, 0.0], [0.0, 0.0, 27.149]], "sites_fractional": [["Mo", 0.1257, 0.6912, 0.0524], ["S", 0.7924, 0.3586, 0.9947], ["S", 0.7929, 0.3574, 0.11], ["Mo", 0.2921, 0.0253, 0.0521], ["S", 0.9591, 0.6914, 0.995], ["S", 0.9601, 0.6921, 0.1102], ["Mo", 0.1251, 0.1913, 0.0522], ["S", 0.7918, 0.8574, 0.9949], ["S", 0.7932, 0.8591, 0.1102], ["Mo", 0.2927, 0.5255, 0.0528], ["S", 0.9587, 0.1908, 0.9944], ["S", 0.9589, 0.1917, 0.1097], ["Mo", 0.4594, 0.8588, 0.0533], ["S", 0.1265, 0.525, 0.9947], ["S", 0.1245, 0.5236, 0.1097], ["Mo", 0.4595, 0.358, 0.0526], ["S", 0.1252, 0.0248, 0.9947], ["S", 0.1259, 0.0256, 0.11], ["Mo", 0.6257, 0.6917, 0.0529], ["S", 0.2932, 0.3591, 0.9949], ["S", 0.2915, 0.3576, 0.1097], ["Mo", 0.7926, 0.025, 0.0524], ["S", 0.4594, 0.6935, 0.9962], ["S", 0.4591, 0.6917, 0.1108], ["Mo", 0.6259, 0.1915, 0.0522], ["S", 0.2932, 0.8583, 0.9949], ["S", 0.2916, 0.8589, 0.11], ["Mo", 0.7933, 0.5249, 0.0529], ["S", 0.4593, 0.192, 0.9946], ["S", 0.4591, 0.1904, 0.1095], ["Mo", 0.9594, 0.8584, 0.0525], ["S", 0.6273, 0.5253, 0.9958], ["S", 0.6264, 0.5247, 0.1104], ["Mo", 0.959, 0.3576, 0.0519], ["S", 0.6253, 0.0243, 0.995], ["S", 0.6268, 0.026, 0.1103], ["O", 0.8028, 0.2138, 0.4522], ["Si", 0.4393, 0.3227, 0.6802], ["O", 0.1815, 0.4933, 0.6599], ["O", 0.8369, 0.3333, 0.5394], ["Al", 0.7007, 0.0478, 0.6025], ["O", 0.7975, 0.978, 0.3966], ["Si", 0.6228, 0.6061, 0.8626], ["O", 0.2904, 0.2645, 0.7127], ["O", 0.1604, 0.4467, 0.2773], ["O", 0.2375, 0.921, 0.5979], ["O", 0.1178, 0.3736, 0.7548], ["O", 0.2811, 0.6895, 0.4194], ["O", 0.8869, 0.8489, 0.7849], ["Si", 0.3843, 0.256, 0.2619], ["Si", 0.6334, 0.866, 0.4025], ["Al", 0.0458, 0.3749, 0.8217], ["O", 0.2246, 0.2084, 0.5354], ["Si", 0.2243, 0.3047, 0.7582], ["Al", 0.1811, 0.7261, 0.8258], ["O", 0.3711, 0.8631, 0.5073], ["O", 0.4413, 0.3306, 0.2082], ["O", 0.5733, 0.8028, 0.3482], ["Si", 0.125, 0.8914, 0.6399], ["O", 0.7866, 0.6993, 0.8791], ["O", 0.0705, 0.1952, 0.2192], ["O", 0.791, 0.5013, 0.6031], ["O", 0.4344, 0.1674, 0.7978], ["O", 0.7488, 0.5821, 0.2329], ["O", 0.5496, 0.2774, 0.2805], ["Al", 0.4384, 0.5317, 0.3165], ["Al", 0.9278, 0.8287, 0.8474], ["Al", 0.2543, 0.3273, 0.4047], ["Al", 0.2188, 0.1942, 0.5979], ["Al", 0.971, 0.0652, 0.37], ["Al", 0.0639, 0.4667, 0.7068], ["O", 0.5397, 0.971, 0.2848], ["O", 0.1892, 0.8974, 0.6951], ["O", 0.3582, 0.4976, 0.3752], ["O", 0.067, 0.234, 0.4019], ["Al", 0.86, 0.3446, 0.3331], ["O", 0.5517, 0.9562, 0.4186], ["Al", 0.0752, 0.0695, 0.2566], ["O", 0.2444, 0.4699, 0.5601], ["O", 0.5948, 0.044, 0.8216], ["O", 0.1167, 0.1493, 0.7898], ["O", 0.6624, 0.8131, 0.2593], ["Si", 0.5504, 0.8318, 0.2913], ["O", 0.3796, 0.2649, 0.6266], ["Al", 0.7007, 0.2557, 0.689], ["O", 0.7851, 0.0011, 0.7823], ["O", 0.0868, 0.0165, 0.6296], ["O", 0.2859, 0.1997, 0.8704], ["O", 0.9159, 0.7486, 0.3043], ["Si", 0.9803, 0.0845, 0.6465], ["O", 0.0501, 0.9675, 0.3735], ["O", 0.8606, 0.564, 0.4902], ["O", 0.5981, 0.6931, 0.8195], ["Al", 0.78, 0.747, 0.2671], ["O", 0.5859, 0.4477, 0.8485], ["Al", 0.0919, 0.5863, 0.4123], ["O", 0.0074, 0.126, 0.308], ["Si", 0.977, 0.6562, 0.3247], ["O", 0.0179, 0.9996, 0.869], ["O", 0.5115, 0.1685, 0.437], ["O", 0.0851, 0.7087, 0.5294], ["Al", 0.4244, 0.0019, 0.8143], ["Si", 0.1294, 0.1597, 0.8551], ["Al", 0.9909, 0.3185, 0.4361], ["O", 0.9887, 0.4208, 0.3804], ["Al", 0.9699, 0.5112, 0.5209], ["O", 0.8225, 0.01, 0.6283], ["O", 0.8769, 0.2813, 0.2786], ["O", 0.2856, 0.7033, 0.5988], ["O", 0.8723, 0.7494, 0.5564], ["Al", 0.3722, 0.8691, 0.4458], ["O", 0.9836, 0.741, 0.6397], ["O", 0.2449, 0.6816, 0.2173], ["O", 0.5276, 0.9279, 0.6131], ["O", 0.0304, 0.495, 0.5856], ["O", 0.3464, 0.3889, 0.7968], ["Si", 0.4245, 0.7837, 0.6378], ["O", 0.8669, 0.2653, 0.8082], ["O", 0.2673, 0.9445, 0.423], ["O", 0.928, 0.901, 0.2338], ["O", 0.0885, 0.2791, 0.863], ["O", 0.6488, 0.7592, 0.7172], ["Al", 0.9521, 0.0231, 0.7632], ["O", 0.2501, 0.1013, 0.2607], ["O", 0.6957, 0.2075, 0.356], ["Al", 0.0249, 0.2703, 0.2665], ["O", 0.8332, 0.4921, 0.3197], ["O", 0.0288, 0.7382, 0.8422], ["O", 0.0518, 0.4882, 0.4668], ["Al", 0.4243, 0.3121, 0.8317], ["O", 0.7198, 0.2089, 0.6266], ["Si", 0.3752, 0.1112, 0.4019], ["O", 0.6192, 0.5813, 0.3085], ["O", 0.9965, 0.8419, 0.4687], ["O", 0.1139, 0.6539, 0.3012], ["O", 0.1157, 0.6351, 0.7318], ["Si", 0.7352, 0.1222, 0.7877], ["O", 0.7396, 0.062, 0.5389], ["Si", 0.5943, 0.6531, 0.6719], ["Si", 0.8399, 0.2039, 0.5128], ["O", 0.3161, 0.8788, 0.8625], ["Al", 0.3807, 0.5984, 0.43], ["Al", 0.1922, 0.3365, 0.5172], ["O", 0.3912, 0.6708, 0.2882], ["O", 0.4797, 0.6746, 0.6412], ["Al", 0.6755, 0.467, 0.2861], ["Al", 0.0791, 0.8704, 0.4135], ["O", 0.6878, 0.1422, 0.7341], ["Si", 0.2181, 0.6088, 0.2709], ["O", 0.9866, 0.0831, 0.7052], ["O", 0.3124, 0.2125, 0.4037], ["Al", 0.7033, 0.8067, 0.7759], ["Al", 0.5514, 0.1224, 0.3115], ["O", 0.277, 0.4297, 0.4601], ["Si", 0.8367, 0.663, 0.6085], ["O", 0.8899, 0.3935, 0.6815], ["O", 0.549, 0.2732, 0.7001], ["Al", 0.2568, 0.8167, 0.5549], ["O", 0.0052, 0.2522, 0.4988], ["Al", 0.8534, 0.3852, 0.6106], ["O", 0.031, 0.6951, 0.384], ["Si", 0.9457, 0.7233, 0.5094], ["O", 0.3675, 0.8031, 0.6906], ["O", 0.36, 0.359, 0.2968], ["O", 0.1243, 0.553, 0.8344], ["Si", 0.2364, 0.7933, 0.7202], ["O", 0.555, 0.7295, 0.4378], ["Al", 0.6464, 0.1459, 0.4178], ["O", 0.2909, 0.8544, 0.7773], ["O", 0.5195, 0.491, 0.6881], ["Si", 0.1851, 0.5242, 0.6027], ["O", 0.0846, 0.2306, 0.6195], ["O", 0.4083, 0.0778, 0.3476], ["O", 0.7221, 0.6876, 0.6354], ["O", 0.5161, 0.5923, 0.9078], ["H", 0.7063, 0.554, 0.2006], ["H", 0.8928, 0.9321, 0.2066], ["H", 0.1797, 0.7074, 0.2043], ["H", 0.3726, 0.3383, 0.1882], ["H", 0.3235, 0.8898, 0.8979], ["H", 0.4344, 0.5958, 0.897], ["H", 0.9591, 0.6433, 0.8518], ["H", 0.4809, 0.1998, 0.7653]]}, "definitions": "The barrier for holes is the channel's valence edge less the insulator's, and that for electrons is the insulator's conduction edge less the channel's. By our own rule, the glass's valence edge passes over one filled level for every 20 anions, which in oxides usually puts it 0.2 to 0.7 eV under the highest, and with nitrogen can put it further. Its conduction edge passes over up to as many empty levels that are spread over fewer than ten atoms.", "run_times": ["r²SCAN and HSE06 on the channel in our DFT code, 2 runs (3 to 12 atoms): 8 to 30 s each on 16 vCPUs (AMD EPYC, Intel Xeon).", "melt, quench and vibrations of the glass with PET-MAD, 6 runs (116 atoms): 2,317 to 2,415 s each on 4 vCPUs (AMD EPYC).", "r²SCAN relaxation of the glass in our DFT code, 6 runs (116 atoms): 118 to 211 s each on 16 vCPUs (AMD EPYC, Intel Xeon).", "levels of the glass in our DFT code, once with HSE06 and twice with dielectric-dependent PBE0, 6 runs (116 atoms): 167 to 314 s each on 16 vCPUs (AMD EPYC, Intel Xeon).", "melt and quench of the film with PET-MAD, 16 runs (147 atoms): 955 to 2,383 s each on 4 vCPUs (AMD EPYC, Intel Xeon).", "relaxation of the sheet on the film with PET-MAD and D3, 16 runs (183 atoms): 192 to 834 s each on 4 vCPUs (AMD EPYC, Intel Xeon).", "r²SCAN+rVV10 relaxation of the stack in our DFT code, 16 runs (183 atoms): 45 to 253 s each on 16 vCPUs (AMD EPYC, Intel Xeon)."]}